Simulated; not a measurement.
{"formula": "ScMnCu4In2", "space_group": "P4/mmm", "property": "magnetocrystalline anisotropy and orbital moments", "method": {"name": "r²SCAN with spin–orbit coupling, in the projected form, by second variation, summed by tetrahedra", "program": "dft", "known_error": "On 20 ferromagnetic metals in our tests, given their measured structures and orders, it had the measured easy direction for 16 and the anisotropy constant within a factor of two for 10, but another order can reverse its sign. r²SCAN has no unique form for spins that can tilt. On 60 random magnets with small cells, in the DFT code but with smearing, older PAW data and coarser k-meshes, the spin–orbit part in its multicollinear form, which we trust less, differed from the projected form's by a median of 21%, and had the other sign for 6. In the projected form, second variation came within 10% of self-consistent runs for 56 of the 58 of those that had both."}, "notes": ["The anisotropy is for 0 K, and includes the dipolar energy. We haven't tested the orbital moments against measurements.", "The remaining notes are on the crystal's structure and ground state.", "r²SCAN can give a metal moments that are too large, or that the real one lacks, and can choose the wrong order."], "values": {"anisotropy_constant_MJ_per_m3": -0.1, "anisotropy_energy_meV_per_magnetic_atom": -0.077, "easy_plane_at_right_angles_to": "c", "direction_is_clear_of_the_k_point_error": true, "field_that_turns_it_out_of_the_plane_T": 0.67, "spin_magnetisation_T": 0.38, "orbital_moments_μB": {"spins along c": {"Sc": -0.001, "Mn": 0.01}, "spins along a": {"Sc": -0.002, "Mn": 0.01}}}, "structure": {"cell": {"a": 4.452, "c": 6.247}, "sites": [["Sc", "1a", 0, 0, 0], ["Mn", "1d", 0.5, 0.5, 0.5], ["Cu", "4i", 0, 0.5, 0.2616], ["In", "1b", 0, 0, 0.5], ["In", "1c", 0.5, 0.5, 0]], "relaxed_in": "r²SCAN", "starting_structure": "a calculated one from the Open Quantum Materials Database"}, "ground_state": {"method": "r²SCAN", "program": "dft", "energy_above_hull_meV_per_atom": 70, "magnetic_order": "ferromagnetic"}, "notes_on_the_results": {"notes": ["Spin–orbit coupling is added to the collinear state by second variation. In r²SCAN the spin moments within atomic spheres are Mn 4.02 μB.", "The spins lie in the plane at right angles to c. Along c they cost 0.077 meV per magnetic atom more, so K = −0.100 MJ/m³, to within about 0.008 from the k-points and how they are summed.", "In meV per magnetic atom, the energy along a less that along c is made of −0.048 from spin–orbit coupling in second variation with smearing, −0.005 from removing the smearing and −0.024 from the dipolar fields between the atoms (without a sample's shape). Half the change in each element's spin–orbit energy is Sc −0.001, Mn −0.003, Cu −0.019, In −0.023. That splits what two elements cause together equally between them, and would add up to the first part if second order were exact.", "Orbital moments are means over a site's atoms, projected on orthogonalised (Löwdin) atomic orbitals, in second variation, and positive where parallel to the atom's spin.", "As a magnet it has no easy axis, and so no magnetic hardness.", "The dipolar part is summed over the spin density of the run without spin–orbit coupling. It leaves out each atom's field on itself, taking an atom to be all the points that lie nearest to it.", "In its projected form, r²SCAN sees the spin density only along the direction that is being tested, so a tilt of the spins away from that direction has no exchange field.", "The finest k-mesh has 3,456 points. The directions' energies are summed on it by tetrahedra, which have no smearing but converge more slowly with the k-mesh. The density, the spin and orbital moments and the elements' shares have a Gaussian smearing of 0.1 eV. The PAW data and the cutoff, of 528 eV, are the defaults of the DFT code."]}, "run_times": {"this_property": ["r²SCAN single point (8 atoms, 432 k-points, spin-polarised): 29 s on 4 vCPUs (Intel Xeon).", "NumPy and SciPy, dipolar sum over the spin density: 5 s on 4 vCPUs (Intel Xeon).", "r²SCAN single point with force-theorem magnetic anisotropy, continued from the converged state (8 atoms, 432 k-points, 3,456-point k-mesh for the non-self-consistent bands, spin-polarised): 4.1 min on 4 vCPUs (Intel Xeon).", "Together these used 19 vCPU-minutes."]}}